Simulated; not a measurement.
{"reaction": "[Cr(NH₃)(H₂O)₅]³⁺ + e⁻ ⇌ [Cr(NH₃)(H₂O)₅]²⁺", "what": "Reduction of Cr(III) with 1 × ammonia, at a net charge of +3, to Cr(II), with no proton", "ligand": {"name": "ammonia", "as_a_neutral_molecule": "NH₃", "SMILES_without_its_movable_protons,_and_with_its_donors_numbered": "[NH3:1]"}, "about": "An equilibrium in water at 25 °C and infinite dilution, of the sort that decides what wet etches, cleans and polishes dissolve and keep in solution. A complex here has one central atom, and is given in its lowest form found, with whatever number of bound waters that has. Ions and ligands are crossed to fill series, so many of these species would really precipitate, polymerise or react further, or form too slowly to be seen, and none of that is considered.", "series": ["Reduction of M(III) with 1 × ammonia, at a net charge of +3, to M(II), with no proton", "Reduction of Cr(III) with 1 × L, at a net charge of +3, to Cr(II), with no proton", "Reduction of Cr(III) with n × ammonia, at a net charge of +3, to Cr(II), with no proton", "Reduction of Cr(III) with 1 × ammonia, at a net charge of q, to Cr(II), with no proton"], "method": {"solvent": "There are two models of the water, both inside a continuum. The fuller one gives each solute 12 explicit outer waters, beyond any that are bound to its centre. The other has no outer waters. The continuum has no hydrogen bonds, and hydrates small or highly charged ions too weakly, so without outer waters a reaction that neutralises charge is often too favourable by many powers of ten.", "structures": "The learned potential OrbMol-v2, with a cheap continuum and corrections from DFT, searched the number of bound waters, the donors, the protons' places, the shape and the conformation. The lowest forms were then relaxed in B3LYP-D4 by PySCF, in C-PCM water with SMD's radii, with def2-SVP on H to F, def2-TZVP on heavier atoms (less the main groups' f functions), and diffuse functions on N, chalcogens and halogens. They were ranked by their free energy in ωB97M-V, the main method, less 8 kJ/mol for each bound water, which is our estimate of its gain from outer waters. The lowest was given outer waters, as were any close second and any likely form with one or two more bound waters, which may last only among outer ones. The lowest of those was then taken, by that method and the potential's vibrations, or by DFT's own where those were in doubt. It's used in every method. The model with no outer waters uses the form from which that cluster was begun, which needn't be its own lowest. Except under its clusters, a species is described below as it is with no outer waters.", "outer_waters": "The learned potential searched about 250 arrangements of the outer waters on that form, and B3LYP-D4 relaxed the whole of the likeliest cluster in which the solute keeps its protons and ligands. Its vibrations are from one-sided differences of DFT's forces, less the potential's estimate of their anharmonic error. A solute X has the chemical potential of X(H₂O)₁₂, less that of (H₂O)₁₂ at a twelfth of the liquid's concentration. One minimum so stands for the liquid's many arrangements. Bound waters may come off as it relaxes, which leaves more than 12 outer ones, and those further ones are subtracted at water's own chemical potential. The solute's conformation isn't searched again among the waters, so it may keep an inner hydrogen bond that they would really open. A free ligand, or an ion with only water's ligands, usually has the mean of two or three independent searches. Any CCSD(T) value with outer waters is ωB97M-V's, plus what CCSD(T) changes in the reaction without them, in which each proton is for this counted as H₃O⁺ less H₂O. There is none if a species has another form among the waters.", "free_energies": "All methods share the terms for nuclear motion: a rigid rotor with B3LYP-D4's unscaled harmonic vibrations, from differences of its forces, with Grimme's free-rotor entropy for modes under about 100 cm⁻¹. Small imaginary wavenumbers, which waters' nearly free turns often give, count as real. The terms include the spin's multiplicity and the symmetry number, which for a complex and its clusters is that of its donors on the nearest ideal polyhedron, halved if it's chiral and its ligand isn't. A linear complex has the whole molecule's, if that is larger. Other forms, conformers and orbital degeneracy aren't counted. Solutes are at 1 mol/L, and water is the pure liquid.", "stand_ins": "So it searched again, with a closed-shell element standing in for the centre, for the outer waters of [Cr(NH₃)(H₂O)₅]²⁺. DFT relaxed both results with the real element, and the second was taken if it was clearly lower or a new form.", "energies": "Final energies are single points by PySCF, in the def2-TZVPD basis with density fitting, in SMD's continuum of water at 25 °C, with SMD18's radii for Br and I and at least 2 Å for each metal. Elements past Kr have def2's scalar-relativistic core potentials, and there is no other relativity, no spin–orbit coupling and no counterpoise correction. The second continuum is C-PCM, with 1.2 times the van der Waals radii (1.32 Å for H, and at least 2.4 Å for metals) and no surface tensions. The values in a vacuum are on the same structures. There most ions with two or more negative charges don't bind their last electrons, which only the basis holds in. Open shells are unrestricted. Several fillings of the centre's open shell were tried where its levels lie close.", "water": "With outer waters, a water molecule's chemical potential is the step from (H₂O)₁₂ to (H₂O)₁₃, by the means of about 16 searches of each. Without them, it's that of one molecule in the continuum, at 55.34 mol/L.", "protons": "With outer waters, the proton's chemical potential is calculated, as the step from (H₂O)₁₂ to H⁺(H₂O)₁₂. Without them it isn't calculated: its hydration free energy is −1112.5 kJ/mol, which Tissandier and colleagues derived from measurements (as given by Kelly, Cramer and Truhlar, J. Phys. Chem. B 111, 408).", "electrons": "The electron is at the standard hydrogen electrode, with H₂ gas at 1 bar calculated in the same method.", "properties": "Charges, spins and Wiberg's bond orders are of ωB97M-V's orbitals in SMD, in intrinsic atomic orbitals that are built on the free atoms' Hartree–Fock orbitals. The frontier levels are that calculation's too, where the lowest empty one is often a diffuse state, and the dipole is about the centre of mass.", "tests": "Of 464 species that were searched again with twice the starts, 13 came out over 14 kJ/mol lower with outer waters, which is 2.5 powers of ten in a constant, and 13 as much higher. The largest fall was 25 kJ/mol. Of 925 searches of outer waters on ions that had several, 1 ended over 25 kJ/mol above their middle one, or the lower of two. Such a stray is left out, but wouldn't be noticed in a complex with a ligand, which nearly always has only one. In 189 reactions with no outer waters, ωB97M-V/def2-QZVPPD was 2.9 kJ/mol from the main method on average (4.2% of their free energies' mean size). In 189 reactions with no outer waters, ωB97M-V by Psi4 was 0.9 kJ/mol from the main method on average (1.3% of their free energies' mean size).", "runs": "The runs below include those on rival forms, whose warnings needn't apply to the forms that are used."}, "results": [{"model": "with 12 outer waters", "equation": "[Cr(NH₃)(H₂O)₅]³⁺ + e⁻ ⇌ [Cr(NH₃)(H₂O)₅]²⁺", "known_error": "Against 76 potentials that were measured, or follow from measured constants, ωB97M-V's values with 12 outer waters were 0.20 V off on average (34% of their mean size), with a mean error of +0.12. The other methods' average misses were: PBE0-D3(BJ) 0.19, r²SCAN-D4 0.31, CCSD(T) 0.08 (on 12). Between like-charged cases that differ only in the ion or the ligand, the 104 changes were off by 35% of their measured mean size, and 96% of the 83 of 0.2 V or more had the right sign. Within one oxidation state, the 46 changes were off by 14% of their measured mean size, and 100% of the 35 of 0.2 V or more had the right sign. The check of ωB97M-V, whose marks were 0.3 V, 50% and 85%, was passed. For the 11 with this case's charges, the mean error was +0.10, with a standard deviation of 0.11. For the 4 with this ion, the mean error was −0.08. For the 5 with this ligand, the mean error was +0.09, with a standard deviation of 0.03.", "scatter": "Independent searches of one solute's outer waters scatter by about 6 kJ/mol, which here is a standard deviation of about 0.08 in the value.", "standard potential against the hydrogen electrode, in V": {"ωB97M-V": -0.49, "PBE0-D3(BJ)": -0.46, "r²SCAN-D4": -0.99}, "agreement": "The 3 methods agree in sign, and span 0.53, or 108% of ωB97M-V's value. They share the structures and the model of the water, whose errors aren't in that spread."}, {"model": "with no outer waters", "equation": "[Cr(NH₃)(H₂O)₅]³⁺ + e⁻ ⇌ [Cr(NH₃)(H₂O)₅]²⁺", "known_error": "Against 76 potentials that were measured, or follow from measured constants, ωB97M-V's values with no outer waters were 0.47 V off on average (83% of their mean size), with a mean error of +0.43. The other methods' average misses were: PBE0-D3(BJ) 0.36, r²SCAN-D4 0.27, LC-ωPBE-D3(BJ) 0.44, CCSD(T) 0.29 (on 12). Between like-charged cases that differ only in the ion or the ligand, the 104 changes were off by 29% of their measured mean size, and 99% of the 83 of 0.2 V or more had the right sign. Within one oxidation state, the 46 changes were off by 18% of their measured mean size, and 100% of the 35 of 0.2 V or more had the right sign. The check of ωB97M-V, whose marks were 0.3 V, 50% and 85%, was missed. For the 11 with this case's charges, the mean error was +0.71, with a standard deviation of 0.29. For the 4 with this ion, the mean error was +0.47. For the 5 with this ligand, the mean error was +0.44, with a standard deviation of 0.12.", "standard potential against the hydrogen electrode, in V": {"ωB97M-V": 0.41, "PBE0-D3(BJ)": 0.23, "r²SCAN-D4": -0.24, "LC-ωPBE-D3(BJ)": 0.3}, "agreement": "The 4 methods differ in sign, and span 0.65, or 159% of ωB97M-V's value. They share the structures and the model of the water, whose errors aren't in that spread.", "in_another_continuum": {"ωB97M-V in C-PCM": 0.97}}], "free_energy's_parts_kJ_per_mol, with H₂ as the reductant": {"ωB97M-V energy in a vacuum": 40.7, "ωB97M-V SMD solvation": 1086.4, "the protons' cited hydration": -1112.5, "B3LYP-D4 nuclear motion, with spin and symmetry": -54.4, "total with no outer waters": -39.9, "ωB97M-V change to the model with outer waters": 87.3, "total with 12 outer waters": 47.5}, "species": [{"species": "[Cr(NH₃)(H₂O)₅]³⁺", "spin": "quartet", "spins_tried": ["quartet"], "ωB97M-V_⟨S²⟩": 3.767, "coordination_number": 6, "shape": "octahedral", "opposite_each_other": ["H₂O and H₂O", "H₂O and H₂O", "H₂O and NH₃"], "bonds_to_the_centre": [{"donor": "NH₃", "B3LYP-D4_lengths_Å": [2.041], "ωB97M-V_bond_orders": [0.45]}, {"donor": "H₂O", "B3LYP-D4_lengths_Å": [2.0, 2.0, 2.0, 2.001, 2.026], "ωB97M-V_bond_orders": [0.36, 0.36, 0.36, 0.36, 0.32]}], "ωB97M-V_charges_e": {"Cr": 1.61, "NH₃": 0.3, "H₂O, on average": 0.22}, "ωB97M-V_spin_on_the_centre": 2.98, "most_positive_proton": {"on": "O", "ωB97M-V_charge_e": 0.457, "B3LYP-D4_bond_length_Å": 0.975}, "ωB97M-V_levels_eV": {"highest filled": -12.332, "lowest empty": -0.441}, "ωB97M-V_dipole_D": 3.14, "ωB97M-V_SMD_solvation_energy_kJ_per_mol": -1949.7, "B3LYP-D4_zero_point_energy_kJ_per_mol": 435.6, "symmetry_number": 4, "searched": {"relaxations by the learned potential": 264, "constitutions ranked by DFT": 5, "forms that DFT began to relax": 4}, "B3LYP-D4_harmonic_wavenumbers_cm⁻¹": "41 76 81 113 136 153 155 168 185 195 199 206 215 220 229 382 390 417 434 438 457 474 484 492 501 511 699 701 724 726 751 758 784 1282 1568 1571 1585 1586 1594 1608 1624 3427 3532 3539 3700 3701 3704 3707 3713 3772 3773 3778 3779 3787", "B3LYP-D4_atoms_Å": "Cr 0.000 0.000 0.000; N -0.851 -0.749 -1.697; H -0.753 -0.100 -2.486; H -1.856 -0.917 -1.574; H -0.425 -1.638 -1.980; O 1.249 -1.559 0.099; O -1.218 1.585 -0.043; O 0.850 0.791 1.660; O -1.354 -0.969 1.109; O 1.313 1.023 -1.110; H 1.134 -2.180 0.841; H 2.203 -1.379 0.022; H -1.127 2.215 -0.780; H -2.172 1.431 0.086; H 1.313 0.193 2.272; H 0.319 1.402 2.202; H -1.232 -0.925 2.075; H -1.581 -1.893 0.899; H 2.005 1.507 -0.624; H 1.751 0.588 -1.864", "its_clusters_with_outer_waters": [{"hydrogen_bonds_given_to_the_outer_waters": 11, "hydrogen_bonds_taken_from_them": 0, "ωB97M-V_charge_on_them_e": 0.88, "B3LYP-D4_bonds_to_the_centre_Å": {"NH₃": [2.066], "H₂O": [1.985, 1.997, 1.998, 2.012, 2.024]}, "ωB97M-V_chemical_potential_less_that_with_no_outer_waters_kJ_per_mol": -91.3}], "the_first_cluster's_B3LYP-D4_atoms_Å": "Cr 0.000 0.000 0.000; N -0.455 -1.143 -1.660; H -1.076 -0.649 -2.308; H -0.928 -2.010 -1.390; H 0.389 -1.405 -2.183; O 0.977 -1.591 0.749; O -1.004 1.542 -0.779; O 0.465 1.088 1.609; O -1.701 -0.640 0.891; O 1.652 0.636 -0.897; H 0.511 -1.969 1.534; H 1.909 -1.390 1.067; H -0.462 2.381 -0.895; H -1.820 1.775 -0.266; H 0.836 0.595 2.398; H -0.202 1.731 1.971; H -1.505 -1.080 1.758; H -2.339 0.100 1.062; H 2.362 1.025 -0.303; H 2.090 -0.018 -1.510; O 0.466 3.712 -1.058; H 1.353 3.436 -1.338; H 0.137 4.333 -1.762; O -0.564 -1.885 2.982; H 0.059 -1.319 3.492; H -0.825 -2.618 3.559; O -0.552 5.416 -2.895; H 0.032 6.157 -3.122; H -0.759 4.998 -3.746; O 0.543 4.689 1.486; H 0.518 4.430 0.530; H 0.482 5.656 1.506; O 3.321 -0.924 1.772; H 3.557 -0.039 1.395; H 4.112 -1.480 1.706; O 2.814 3.412 2.492; H 2.562 3.008 3.351; H 2.015 3.896 2.181; O 1.475 -0.188 3.704; H 1.761 0.574 4.260; H 2.277 -0.519 3.245; O -1.196 2.954 2.588; H -1.219 3.019 3.555; H -0.650 3.717 2.267; O 3.535 1.564 0.710; H 3.262 2.262 1.375; H 4.346 1.887 0.289; O -2.996 1.711 1.008; H -2.528 2.272 1.674; H -3.920 2.000 0.975; O 2.525 -1.245 -2.549; H 3.103 -1.913 -2.148; H 2.978 -0.974 -3.364; O 2.173 2.166 4.958; H 2.912 2.179 5.587; H 1.434 2.579 5.433"}, {"species": "[Cr(NH₃)(H₂O)₅]²⁺", "spin": "quintet", "spins_tried": ["quintet"], "ωB97M-V_⟨S²⟩": 6.006, "coordination_number": 6, "shape": "octahedral", "opposite_each_other": ["H₂O and H₂O", "H₂O and H₂O", "H₂O and NH₃"], "bonds_to_the_centre": [{"donor": "NH₃", "B3LYP-D4_lengths_Å": [2.117], "ωB97M-V_bond_orders": [0.32]}, {"donor": "H₂O", "B3LYP-D4_lengths_Å": [2.103, 2.112, 2.115, 2.431, 2.434], "ωB97M-V_bond_orders": [0.24, 0.24, 0.24, 0.11, 0.11]}], "ωB97M-V_charges_e": {"Cr": 1.28, "NH₃": 0.19, "H₂O, on average": 0.11}, "ωB97M-V_spin_on_the_centre": 3.9, "most_positive_proton": {"on": "O", "ωB97M-V_charge_e": 0.439, "B3LYP-D4_bond_length_Å": 0.972}, "ωB97M-V_levels_eV": {"highest filled": -8.032, "lowest empty": 0.316}, "ωB97M-V_dipole_D": 3.48, "ωB97M-V_SMD_solvation_energy_kJ_per_mol": -863.4, "B3LYP-D4_zero_point_energy_kJ_per_mol": 413.4, "symmetry_number": 4, "searched": {"relaxations by the learned potential": 132, "constitutions ranked by DFT": 4, "forms that DFT began to relax": 6}, "other_forms": [{"form": "[Cr(NH₃)(H₂O)₄]²⁺", "spin": "quintet", "shape": "square pyramidal", "donors": {"NH₃": 1, "H₂O": 4}, "free_energy_above_it_with_no_outer_waters_kJ_per_mol": {"ωB97M-V": 2.8, "PBE0-D3(BJ)": -1.1, "r²SCAN-D4": -1.3, "LC-ωPBE-D3(BJ)": -2.3}}, {"form": "[Cr(NH₃)(H₂O)₃]²⁺", "spin": "quintet", "shape": "square planar", "donors": {"NH₃": 1, "H₂O": 3}, "free_energy_above_it_with_no_outer_waters_kJ_per_mol": {"ωB97M-V": 17.2, "PBE0-D3(BJ)": 9.2, "r²SCAN-D4": 11.8, "LC-ωPBE-D3(BJ)": 7.4}}], "B3LYP-D4_harmonic_wavenumbers_cm⁻¹": "66i 43i 14 43 45 62 66 73 89 92 118 133 149 153 157 161 185 239 268 271 339 348 360 371 381 397 409 436 566 576 589 593 615 1233 1573 1574 1579 1580 1581 1584 1587 3444 3548 3554 3743 3744 3746 3757 3760 3815 3816 3819 3836 3838", "B3LYP-D4_atoms_Å": "Cr 0.000 0.000 0.000; N 0.164 -1.993 -0.693; H 0.214 -2.046 -1.715; H -0.629 -2.577 -0.413; H 1.006 -2.460 -0.341; O 1.842 0.529 -0.889; O -1.110 0.644 -2.068; O 1.210 -0.577 2.028; O -0.168 1.997 0.638; O -1.862 -0.430 0.907; H 1.882 0.517 -1.860; H 2.635 0.057 -0.587; H -1.522 1.522 -2.058; H -1.809 0.047 -2.378; H 0.959 -1.410 2.457; H 1.197 0.080 2.743; H -0.720 2.181 1.416; H 0.652 2.502 0.766; H -1.911 -0.371 1.876; H -2.636 0.055 0.575", "forms_compared_with_outer_waters": {"about": "Each is from its own search, and as DFT left it. Their free energies are by ωB97M-V and the learned potential's vibrations, and are unsure by about 10 kJ/mol. ", "forms": [{"form": "[Cr(NH₃)(H₂O)₅]²⁺", "spin": "quintet", "shape": "octahedral", "donors": {"NH₃": 1, "H₂O": 5}, "free_energy_kJ_per_mol": 0}, {"form": "[Cr(NH₃)(H₂O)₄]²⁺", "spin": "quintet", "shape": "square pyramidal", "donors": {"NH₃": 1, "H₂O": 4}, "free_energy_kJ_per_mol": 8}]}, "its_clusters_with_outer_waters": [{"hydrogen_bonds_given_to_the_outer_waters": 11, "hydrogen_bonds_taken_from_them": 4, "ωB97M-V_charge_on_them_e": 0.52, "B3LYP-D4_bonds_to_the_centre_Å": {"NH₃": [2.128], "H₂O": [2.066, 2.098, 2.108, 2.521, 2.558]}, "ωB97M-V_chemical_potential_less_that_with_no_outer_waters_kJ_per_mol": -11.0}], "the_first_cluster's_B3LYP-D4_atoms_Å": "Cr 0.000 0.000 0.000; N 0.019 -1.965 -0.816; H -0.776 -2.086 -1.453; H -0.069 -2.685 -0.095; H 0.864 -2.189 -1.348; O 1.992 0.325 -0.609; O -0.820 0.766 -2.299; O 1.085 -0.854 2.109; O -0.067 1.961 0.744; O -1.915 -0.365 0.683; H 2.075 0.481 -1.588; H 2.571 -0.438 -0.352; H -1.482 1.492 -2.237; H -1.345 -0.020 -2.575; H 0.526 -1.418 2.686; H 1.346 -0.083 2.665; H -0.429 2.006 1.677; H 0.846 2.340 0.814; H -2.146 -0.265 1.639; H -2.704 -0.117 0.138; O 3.147 -1.789 0.591; H 2.473 -1.561 1.279; H 4.007 -1.650 1.016; O 1.731 0.948 -3.197; H 0.755 0.908 -3.030; H 1.907 0.268 -3.864; O -2.892 2.591 -1.919; H -3.272 3.140 -2.620; H -2.591 3.212 -1.202; O -2.302 -0.237 3.362; H -1.764 -1.022 3.625; H -3.180 -0.361 3.753; O -1.785 4.055 0.039; H -1.113 3.360 0.213; H -2.225 4.174 0.908; O -0.605 -2.344 3.771; H -0.265 -2.534 4.660; H -0.920 -3.197 3.432; O -2.463 -1.443 -2.636; H -2.878 -1.643 -3.488; H -3.143 -0.954 -2.119; O -3.915 0.256 -1.012; H -3.687 1.160 -1.349; H -4.847 0.284 -0.748; O -0.970 2.151 3.244; H -1.609 2.895 3.176; H -1.505 1.335 3.388; O 2.576 2.537 1.054; H 2.481 2.173 1.961; H 2.647 1.749 0.475; O -2.765 4.222 2.696; H -3.698 4.001 2.846; H -2.636 5.075 3.141; O 1.705 1.462 3.499; H 2.080 1.458 4.393; H 0.797 1.831 3.583"}], "run_times": ["a search by a learned potential (OrbMol-v2, with a cheap continuum), with single points by B3LYP-D4 in C-PCM water in PySCF, 2 runs (3 to 23 atoms): 18 to 198 s each on 8 vCPUs (AMD EPYC).", "relaxation of the likeliest forms by B3LYP-D4 in C-PCM water, in PySCF, 3 runs (14 to 20 atoms): 235 to 572 s each on 8 vCPUs (AMD EPYC, Intel Xeon).", "a search by a learned potential (OrbMol-v2, with a cheap continuum), with single points and forces by B3LYP-D4 in C-PCM water in PySCF, 2 runs (20 atoms): 193 to 246 s each on 8 vCPUs (AMD EPYC).", "relaxation of the likeliest forms by B3LYP-D4 in C-PCM water, in PySCF (3 atoms): 17 s on 4 vCPUs (AMD EPYC).", "vibrations by B3LYP-D4 in C-PCM water, in PySCF, 2 runs (2 to 3 atoms): 5 to 7 s each on 4 vCPUs (AMD EPYC).", "def2-TZVPD single points in PySCF, in four functionals in SMD water, and in ωB97M-V also in C-PCM and a vacuum, 10 runs (2 to 20 atoms): 5 to 526 s each on 4 vCPUs (AMD EPYC, Intel Xeon).", "vibrations by B3LYP-D4 in C-PCM water, in PySCF, 5 runs (14 to 20 atoms): 122 to 452 s each on 16 vCPUs (AMD EPYC).", "a search of outer waters by a learned potential (OrbMol-v2, with a cheap continuum), 3 runs (53 to 56 atoms): 885 to 1,327 s each on 32 vCPUs (AMD EPYC).", "relaxation with outer waters by B3LYP-D4 in C-PCM water, in PySCF, 5 runs (53 to 56 atoms): 914 to 1,786 s each on 16 vCPUs (AMD EPYC).", "vibrations with outer waters by B3LYP-D4 in C-PCM water, in PySCF, 6 runs (56 atoms): 1,970 to 2,468 s each on 32 vCPUs (AMD EPYC, Intel Xeon).", "def2-TZVPD single points in PySCF, in three functionals in SMD water, 3 runs (53 to 56 atoms): 1,161 to 1,750 s each on 16 vCPUs (AMD EPYC).", "a search of outer waters by a learned potential (OrbMol-v2, with a cheap continuum), with a closed-shell stand-in for the centre, 2 runs (53 to 56 atoms): 1,462 to 1,848 s each on 32 vCPUs (AMD EPYC).", "relaxation by B3LYP-D4 in C-PCM water, in PySCF (2 atoms): 17 s on 4 vCPUs (AMD EPYC)."]}